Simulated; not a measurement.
{"formula": "Cs2ZnGe3Te8", "space_group": "P2_12_12_1", "property": "the band gap in LAK, TASK, mTASK or HLE17, semilocal stand-ins for a hybrid", "method": {"name": "a meta-GGA made for gaps, starting from the crystal as relaxed in r²SCAN+rVV10", "program": "VASP 6.6.1", "settings": {"functional": "TASK"}, "run_in": "TASK", "in_general": "Each meta-GGA is self-consistent on the ground state's structure and magnetic order, without spin–orbit coupling. Against measured gaps, our mean signed errors for s–p semiconductors and for insulators over 4.5 eV were: TASK +0.1 and −0.5 eV, mTASK +0.4 and +0.5, LAK −0.2 and −2.4, HLE17 −0.3 and −1.7, and r²SCAN −0.6 and −2.5. All were low for oxides with empty d shells, and TASK averaged −0.7 in oxides and fluorides. VASP gives the levels, and our own scripts find the band edges. Any check in GPAW calls Libxc through a wrapper of our own for LAK and HLE17, and makes some of its PAW files afresh."}, "values": {"band_gap_in_TASK_in_eV": 1.15, "excess_of_the_least_direct_gap_over_the_band_gap_in_TASK_in_eV": 0.01}, "structure": {"cell": {"a": 8.167, "b": 13.139, "c": 18.851}, "sites": [["Cs", "4a", 0.2468, 0.1125, 0.4496], ["Cs", "4a", 0.2441, 0.8185, 0.3498], ["Zn", "4a", 0.0108, 0.0013, 0.1546], ["Ge", "4a", 0.0025, 0.5132, 0.8475], ["Ge", "4a", 0.2345, 0.5695, 0.5183], ["Ge", "4a", 0.2429, 0.5585, 0.1755], ["Te", "4a", 0.0082, 0.8827, 0.5462], ["Te", "4a", 0.0128, 0.8873, 0.7615], ["Te", "4a", 0.021, 0.1212, 0.2679], ["Te", "4a", 0.0307, 0.1238, 0.0428], ["Te", "4a", 0.238, 0.3732, 0.5445], ["Te", "4a", 0.2403, 0.3745, 0.3427], ["Te", "4a", 0.2454, 0.1335, 0.6527], ["Te", "4a", 0.2489, 0.3625, 0.1494]], "relaxed_in": "r²SCAN+rVV10", "starting_structure": "a measured one from the Crystallography Open Database"}, "notes_on_the_results": {"notes": ["Band gap in TASK, by VASP, on the structure that r²SCAN+rVV10 gave: 1.15 eV, indirect, from Γ to a point near k = (0, 0.39, 0). At their nearest, the two edges' k-points lie 0.19 Å⁻¹ apart. The least direct gap is 1.16 eV, at a point near k = (0, 0.33, 0). Here k is in the reciprocal axes of the conventional cell.", "Band gap in r²SCAN+rVV10 itself, by our DFT code in the ground state: 0.72 eV, indirect, from Γ to a point near k = (0, 0.33, 0)."]}, "run_times": {"this_calculation": ["VASP, TASK ground state and band-edge search (56 atoms, 12 k-points): 6.8 h on 60 vCPUs (AMD EPYC)."]}}